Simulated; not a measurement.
{"formula": "Sr7Bi3O2", "space_group": "I4/mmm", "property": "surface energy and work function", "of": {"face": "(0 0 1)", "terminations": ["SrBi, with O at 2.52 Å beneath it as cut", "O, with 2 Sr at 0.11 Å beneath it as cut"]}, "method": {"name": "r²SCAN+rVV10 on a slab", "program": "dft", "known_error": "In our r²SCAN tests, work functions were 0.2 eV too low on average and up to 0.7 (37 faces of 16 crystals), and five elements' mean surface energies within 21% of measurement; compounds' are untested."}, "notes": ["The surface stress is rough: in our test on one face of a metal, it went from 0.8 to 1.9 N/m with the mesh and the thickness.", "The cut breaks 15.8 Sr–Bi (3.65 Å) and 3.9 Sr–O (2.52 Å) bonds per nm², for the two new faces together.", "The slab's two sides differ, so its energy and stress are their means, and any pair of numbers is in the order of the terminations.", "The slab is bare and stoichiometric. A learned potential (PET-OMat) chose its cut and starting positions, from which r²SCAN+rVV10 relaxed it, with its middle held. A reconstruction may have been missed, and no other thickness was tried.", "The values leave out spin–orbit coupling."], "values": {"mean_surface_energy_J_per_m2": 0.46, "work_function_eV": [3.25, 3.36], "mean_tensile_surface_stress_averaged_over_directions_N_per_m": 0.9, "outer_atoms_move_out_from_slab_middle_A": [{"Sr": 0.18, "Bi": -0.13}, {"O": -0.47}]}, "structure": {"cell": {"a": 5.038, "c": 28.02}, "sites": [["Sr", "2a", 0, 0, 0], ["Sr", "4e", 0, 0, 0.2003], ["Sr", "8g", 0, 0.5, 0.0941], ["Bi", "2b", 0, 0, 0.5], ["Bi", "4e", 0, 0, 0.3207], ["O", "4e", 0, 0, 0.09]], "relaxed_in": "r²SCAN+rVV10", "starting_structure": "a calculated one from the Alexandria database", "slab": {"atoms": 12, "thickness_A": 14.0, "surface_cell": {"a": 5.04, "b": 5.04, "gamma": 90.0}}}, "ground_state": {"method": "r²SCAN+rVV10", "program": "dft", "energy_above_hull_meV_per_atom": 54, "magnetic_order": "none"}, "run_times": {"this_property": ["The learned potential PET-OMat, first guess at the structure, which DFT may not use (12 atoms): 15 s on 4 vCPUs (AMD EPYC).", "The learned potential PET-OMat, screening and relaxations of candidate slabs, 4 runs: from 79 s (at most 112 atoms, 1 face) to 5.5 min (at most 112 atoms, 12 faces) on 16 vCPUs, summing to 10 min.", "r²SCAN+rVV10 relaxation in a fixed cell (12 atoms, 64 k-points, cell with vacuum, 5 steps): 45 s on 4 vCPUs (Intel Xeon 6975P-C).", "r²SCAN+rVV10 relaxation in a fixed cell, 4 runs (cell with vacuum): from 2.8 min (36 atoms, 24 k-points, 6 steps) to 13 min (72 atoms, 12 k-points, 7 steps) on 16 vCPUs (AMD EPYC), summing to 25 min.", "r²SCAN+rVV10 single point, 2 runs (12 atoms): 28 s (121 k-points, cell with vacuum) and 64 s (605 k-points) on 4 vCPUs (Intel Xeon 6975P-C).", "r²SCAN+rVV10 single point, 7 runs: from 40 s (12 atoms, 616 k-points) to 11 min (72 atoms, 24 k-points, cell with vacuum) on 16 vCPUs (AMD EPYC), summing to 21 min.", "r²SCAN+rVV10 single point (24 atoms, 308 k-points): 4 s on one H100 GPU.", "Together these used 15 vCPU-hours and 4 s of an H100.", "These runs were for 5 cuts of its faces together."]}}